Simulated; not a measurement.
{"formula": "Rh4PdGa3", "space_group": "P4/mmm", "property": "electric field gradients and quadrupole couplings", "method": {"name": "r²SCAN", "program": "our DFT code", "known_error": "In our tests on 74 crystals, none a known magnet or with a U, 83 quadrupole couplings lay typically 10% from the measured ones, but small ones can be far off, and in four salts with nearly degenerate d orbitals Fe's Mössbauer splittings were mostly 1.6 to 3 times too large."}, "notes": ["The gradients are for atoms at rest. Vzz is the tensor's principal value of largest size. A coupling is the size of eQVzz/h, for the isotope's tabulated quadrupole moment Q (Stone, IAEA, INDC(NDS)-0833, 2021). A site's number counts its element's sites in the structure's order.", "The gradient at Pd is what is left of large parts that cancel. In our repeats of gradients over 0.3 × 10²¹ V/m² that passed our other checks, our DFT code's and VASP's sizes differed by over a quarter at 3 of 36 sites of Pd and 12 of 55 of Pt.", "The gradients are those of the magnetic state, whose order, uneven filling of the orbitals or slight distortion can give a site a gradient or an asymmetry that the structure's symmetry forbids. Where it makes a site's atoms differ, the largest is given. An NQR line leaves out the hyperfine field of that order, which would split it."], "caution": "Some of these results are doubtful; see the notes after them.", "values": {"sites": {"Rh": {"Vzz_1e21_V_per_m2": -2.43, "asymmetry": 0.04}, "Pd": {"Vzz_1e21_V_per_m2": -3.6, "asymmetry": 0.0, "isotope": "105Pd", "quadrupole_coupling_size_MHz": 57.5, "highest_NQR_line_MHz": 17.2}, "Ga1": {"Vzz_1e21_V_per_m2": -1.35, "asymmetry": 0.0, "Vzz_axis": "along c", "isotope": "69Ga", "quadrupole_coupling_size_MHz": 5.59, "highest_NQR_line_MHz": 2.8}, "Ga2": {"Vzz_1e21_V_per_m2": 1.93, "asymmetry": 0.0, "Vzz_axis": "along c", "isotope": "69Ga", "quadrupole_coupling_size_MHz": 7.99, "highest_NQR_line_MHz": 3.99}, "Ga3": {"Vzz_1e21_V_per_m2": -0.14, "asymmetry": 0.0, "Vzz_axis": "along c", "isotope": "69Ga", "quadrupole_coupling_size_MHz": 0.567, "highest_NQR_line_MHz": 0.283}}}, "structure": {"cell": {"a": 4.231, "c": 6.182}, "sites": [["Rh", "4i", 0, 0.5, 0.2644], ["Pd", "1a", 0, 0, 0], ["Ga", "1b", 0, 0, 0.5], ["Ga", "1c", 0.5, 0.5, 0], ["Ga", "1d", 0.5, 0.5, 0.5]], "relaxed_in": "r²SCAN", "starting_structure": "a calculated one from the Alexandria database"}, "ground_state": {"method": "r²SCAN", "program": "our DFT code", "energy_above_hull_meV_per_atom": 48, "magnetic_order": "ferromagnetic", "kind_of_order_is_decided_in_this_method": false}, "notes_on_the_results": {"notes": ["By Löwdin's projections, Ga1's p orbital along the axis of Vzz holds 0.80 electrons, and the two across it 0.72 each on average; Ga2's p orbital along the axis of Vzz holds 0.65 electrons, and the two across it 0.75 each on average; Ga3's p orbital along the axis of Vzz holds 0.73 electrons, and the two across it 0.71 each on average. These counts move charge from anions to cations, so they compare only between sites with like neighbours, and to about 0.03 electron. In our tests an imbalance of under 0.2 electron followed the gradient poorly.", "At Rh and Pd, a coarser mesh of k-points may change the gradient by up to a quarter, or by 0.04 × 10²¹ V/m² where it is small.", "The remaining notes are on the crystal's structure and ground state.", "The magnetic order is undecided, since the lowest states are too close to rank with confidence. DFT often gives a metal weak moments that the real one lacks, so this one's may not be real."]}, "run_times": {"this_property": ["Our DFT code, r²SCAN single point with electric field gradients, 2 runs (8 atoms, spin-polarised): 34 s (1,694 k-points) and 54 s (3,528 k-points) on 16 vCPUs (AMD EPYC).", "Our DFT code, r²SCAN single point (8 atoms, 810 k-points, spin-polarised): 40 s on 4 vCPUs (AMD EPYC).", "Together these used 26 vCPU-minutes."]}}